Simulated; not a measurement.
{"formula": "TmCo2Ge2", "space_group": "I4/mmm", "property": "Bader charges", "method": {"name": "r²SCAN, with Bader's analysis of the density", "program": "our DFT code", "known_error": "In our tests on ten compounds of lanthanides with 4f in the core, our DFT code's charge on the lanthanide was 0.03 to 0.08 e higher than VASP's, and no other element's differed by more."}, "notes": ["A Bader charge is not an oxidation state: in a salt it's usually smaller, and in an alloy it also counts how the atoms share the space.", "Our own script averages the atoms' charges, and gives any maximum of the density on a bond between two like atoms of a non-metal or metalloid to those atoms.", "Electrons between the atoms, as in an electride, count as an atom's unless the density has a maximum there.", "The remaining notes are on the crystal's structure and ground state.", "Tm is calculated as trivalent, with its 4f electrons held in the core, so their moment and levels are left out. Its PAW file is pslibrary's, regenerated with an added f projector that was set by agreement with VASP."], "caution": "The crystal's structure or ground state is in some doubt; see the notes after the results.", "values": {"mean_charges_e": {"Tm": 1.66, "Co": -0.27, "Ge": -0.56}, "mean_basin_volumes_Å3": {"Tm": 15.0, "Co": 13.3, "Ge": 17.4}}, "structure": {"cell": {"a": 3.911, "c": 10.004}, "sites": [["Tm", "2a", 0, 0, 0], ["Co", "4d", 0, 0.5, 0.25], ["Ge", "4e", 0, 0, 0.374]], "relaxed_in": "r²SCAN", "starting_structure": "a calculated one from the Materials Project"}, "ground_state": {"method": "r²SCAN", "program": "our DFT code", "energy_above_hull_meV_per_atom": 0, "magnetic_order_without_4f_moments": "antiferromagnetic"}, "notes_on_the_results": {"notes": ["The remaining notes are on the crystal's structure and ground state.", "DFT often gives a metal weak moments, outside its 4f shells, that the real one lacks, so this one's may not be real."]}, "run_times": {"this_property": ["Our DFT code, r²SCAN single point with Bader charges (10 atoms, 600 k-points, spin-polarised): 32 s on 16 vCPUs (AMD EPYC)."]}}